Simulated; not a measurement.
{"formula": "MgRuPtGa", "space_group": "F-43m", "property": "Mössbauer parameters", "of": {"nucleus": "99Ru"}, "method": {"name": "r²SCAN", "program": "dft", "known_error": "In our tests its isomer shifts missed 11 measured ones by 0.06 mm/s on average, of a range of 1.9."}, "notes": ["The parameters are for atoms at rest. Velocities are for the γ ray of 89.4 keV.", "The isomer shift is against Ru metal, from the density at the nucleus by a straight line that is fitted to the measured shifts of 11 sites. Four of those are complex ions, which we calculated in salts of our own choice.", "The values leave out spin–orbit coupling."], "values": {"sites": {"Ru": {"isomer_shift_mm_per_s": -0.69, "quadrupole_coupling_mm_per_s": 0}}}, "structure": {"cell": {"a": 6.107}, "sites": [["Mg", "4a", 0, 0, 0], ["Ru", "4c", 0.25, 0.25, 0.25], ["Pt", "4d", 0.75, 0.75, 0.75], ["Ga", "4b", 0.5, 0.5, 0.5]], "relaxed_in": "r²SCAN", "starting_structure": "a calculated one from the Alexandria database"}, "ground_state": {"method": "r²SCAN", "program": "dft", "energy_above_hull_meV_per_atom": 71, "magnetic_order": "none"}, "notes_on_the_results": {"notes": ["By Löwdin's projections, Ru's d orbitals hold 7.80 electrons. These counts move charge from anions to cations, so they compare only between sites with like neighbours, and to about 0.03 electron."]}, "run_times": {"this_property": ["r²SCAN single point with electric field gradients, 2 runs (4 atoms): 32 s (19×19×19 k-mesh) and 36 s (26×26×26 k-mesh) on 4 vCPUs (Intel Xeon).", "r²SCAN single point (4 atoms, 16×16×16 k-mesh): 15 s on 4 vCPUs (Intel Xeon).", "Together these used 5.5 vCPU-minutes."]}}